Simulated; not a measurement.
{"formula": "Ta12MoO33", "space_group": "C2", "property": "second-order optical susceptibility", "method": {"name": "r²SCAN perturbation theory to third order, for the electrons at low frequency with the ions held", "program": "The DFT code, with our own scripts for the figures over directions", "known_error": "In our tests on 17 crystals with gaps over 1.5 eV in r²SCAN, a main entry was typically 15% from the one measured with infrared light and at worst 3 times it, in NaNO₂, and small entries were far rougher."}, "notes": ["The response has local fields but no excitons, and keeps r²SCAN's own gap, which is about 2.8 eV on its k-mesh, though a mesh can miss the band edges.", "d is half of χ⁽²⁾, in Voigt's notation with x along a, y along b and z normal to both. Symmetry, and Kleinman's at low frequency, gives the entries that aren't listed, and all change sign in the inverted crystal.", "A powder's d is Kurtz and Perry's root mean square over orientations, which ignores phase matching. The largest d is a size, without its sign.", "Miller's ratio is the powder's d over the cube of the mean linear susceptibility.", "The values leave out spin–orbit coupling.", "The remaining notes are on the crystal's structure and ground state.", "The gap in r²SCAN is typically 20 to 30% too narrow, by our tests."], "structure": {"cell": {"a": 22.381, "b": 3.821, "c": 17.799, "beta": 123.43}, "sites": [["Ta", "4c", 0.035, 0.0015, 0.2862], ["Ta", "4c", 0.0831, 0, 0.6192], ["Ta", "4c", 0.1305, 0.504, 0.2322], ["Ta", "4c", 0.1337, 0.9953, 0.955], ["Ta", "4c", 0.2016, 0.0007, 0.5263], ["Ta", "4c", 0.2474, 0.4982, 0.1372], ["Mo", "2a", 0, 0.2481, 0], ["O", "2b", 0, -0.0002, 0.5], ["O", "4c", 0.0241, 0.0008, 0.6738], ["O", "4c", 0.0337, 0.5005, 0.0982], ["O", "4c", 0.049, -0.0001, 0.8442], ["O", "4c", 0.0504, 0.5015, 0.2696], ["O", "4c", 0.0719, 0.999, 0.0135], ["O", "4c", 0.0898, 0.5, 0.6311], ["O", "4c", 0.1058, 0.002, 0.2307], ["O", "4c", 0.1225, 0.0011, 0.4029], ["O", "4c", 0.1472, 0.0004, 0.5739], ["O", "4c", 0.1492, 0.4976, 0.9905], ["O", "4c", 0.1751, -0.0009, 0.7498], ["O", "4c", 0.1786, 0.4992, 0.1748], ["O", "4c", 0.1969, -0.0015, 0.9183], ["O", "4c", 0.2074, 0.501, 0.3491], ["O", "4c", 0.2218, 0.5008, 0.5189], ["O", "4c", 0.2233, -0.0019, 0.1013]], "relaxed_in": "r²SCAN", "starting_structure": "a calculated one from the Materials Project"}, "values": {"powder_d_pm_per_V": 0.57, "largest_d_with_pump_and_harmonic_polarised_alike_pm_per_V": 0.78, "light_polarised_for_that_d": "at θ = 87° from z and φ = 36° from x", "d_pm_per_V": {"d23": 0.67, "d16": -0.67, "d14": -0.09, "d22": -0.02}, "refractive_indices_for_light_polarised": {"along b": 2.108, "at θ = 68° from z and φ = 180° from x": 2.127, "at θ = 22° from z and φ = 0° from x": 2.154}, "miller_ratio_pm_per_V": 0.013}, "ground_state": {"method": "r²SCAN", "program": "dft", "energy_above_hull_meV_per_atom": 0, "magnetic_order": "none"}, "run_times": {"this_property": ["r²SCAN DFPT Raman tensors and χ⁽²⁾ with their ground state (46 atoms, 16 k-points, 128-point k-mesh for the density and further k-points of its own for the field's response): 17 min on 16 vCPUs (AMD EPYC)."]}}